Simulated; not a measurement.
{"formula": "AuGeS", "space_group": "Pca2_1", "property": "Bader charges", "method": {"name": "r²SCAN, with Bader's analysis of the density", "program": "our DFT code", "known_error": "In our tests on over 100 crystals, our DFT code's and VASP's mean charges of an element differed by 0.01 e in the median, and by about 0.3 e at most, in perchlorates, where our DFT code's match a calculation with all the electrons."}, "notes": ["A Bader charge is not an oxidation state: in a salt it's usually smaller, and in an alloy it also counts how the atoms share the space.", "Our own script averages the atoms' charges, and gives any maximum of the density on a bond between two like atoms of a non-metal or metalloid to those atoms.", "Electrons between the atoms, as in an electride, count as an atom's unless the density has a maximum there.", "The values leave out spin–orbit coupling."], "values": {"mean_charges_e": {"Au": -0.16, "Ge": 0.79, "S": -0.63}, "mean_basin_volumes_Å3": {"Au": 21.4, "Ge": 16.4, "S": 21.3}}, "structure": {"cell": {"a": 6.076, "b": 6.112, "c": 6.367}, "sites": [["Au", "4a", 0.0065, 0.2452, 0], ["Ge", "4a", 0.1055, 0.1373, 0.3847], ["S", "4a", 0.1136, 0.6398, 0.0866]], "relaxed_in": "r²SCAN", "starting_structure": "a calculated one from the Alexandria database"}, "ground_state": {"method": "r²SCAN", "program": "our DFT code", "energy_above_hull_meV_per_atom": 67, "magnetic_order": "none"}, "run_times": {"this_property": ["Our DFT code, r²SCAN single point with Bader charges (12 atoms, 360 k-points): 43 s on 4 vCPUs (AMD EPYC)."]}}